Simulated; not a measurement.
{"formula": "BaCrF5", "space_group": "P2_12_12_1", "property": "electric field gradients and quadrupole couplings", "method": {"name": "r²SCAN+U (U = 1 eV on Cr)", "program": "dft", "known_error": "In our tests on 74 crystals, none a known magnet or with a U, 83 quadrupole couplings lay typically 10% from the measured ones, but small ones can be far off, and in four salts with nearly degenerate d orbitals Fe's Mössbauer splittings were mostly 1.6 to 3 times too large."}, "notes": ["The gradients are for atoms at rest. Vzz is the tensor's principal value of largest size. A coupling is the size of eQVzz/h, for the isotope's tabulated quadrupole moment Q (Stone, IAEA, INDC(NDS)-0833, 2021). A site's number counts its element's sites in the structure's order.", "The gradients are those of the magnetic state, whose order, uneven filling of the orbitals or slight distortion can give a site a gradient or an asymmetry that the structure's symmetry forbids. Where it makes a site's atoms differ, the largest is given. An NQR line leaves out the hyperfine field of that order, which would split it.", "The remaining notes are on the crystal's structure and ground state.", "In our tests on five chlorides and bromides, the gap in r²SCAN with a U was up to 1.5 eV too narrow. We have tested no fluoride, whose gap may be several eV too narrow.", "r²SCAN+U can choose the wrong magnetic order, or give one to a crystal that really has none."], "structure": {"cell": {"a": 4.911, "b": 5.71, "c": 13.941}, "sites": [["Ba", "4a", 0.2284, 0.1592, 0.1583], ["Cr", "4a", 0.1727, 0.1459, 0.4156], ["F", "4a", 0.0139, 0.8702, 0.0021], ["F", "4a", 0.0236, 0.8954, 0.4862], ["F", "4a", 0.1282, 0.6506, 0.1684], ["F", "4a", 0.174, 0.0743, 0.8297], ["F", "4a", 0.1937, 0.6019, 0.8393]], "relaxed_in": "r²SCAN+U (U = 1 eV on Cr)", "starting_structure": "a calculated one from the Materials Project"}, "values": {"sites": {"Ba": {"Vzz_1e21_V_per_m2": -3.64, "asymmetry": 0.49, "Vzz_axis": "towards a neighbouring F", "isotope": "137Ba", "quadrupole_coupling_size_MHz": 20.7, "highest_NQR_line_MHz": 10.8}, "Cr": {"Vzz_1e21_V_per_m2": -2.49, "asymmetry": 0.13, "isotope": "53Cr", "quadrupole_coupling_size_MHz": 9.02, "highest_NQR_line_MHz": 4.52}, "F1": {"Vzz_1e21_V_per_m2": 9.65, "asymmetry": 0.26}, "F2": {"Vzz_1e21_V_per_m2": 7.74, "asymmetry": 0.52}, "F3": {"Vzz_1e21_V_per_m2": 7.4, "asymmetry": 0.27}, "F4": {"Vzz_1e21_V_per_m2": 7.79, "asymmetry": 0.16}, "F5": {"Vzz_1e21_V_per_m2": 7.13, "asymmetry": 0.07}}}, "ground_state": {"method": "r²SCAN+U", "program": "dft", "energy_above_hull_meV_per_atom": 0, "magnetic_order": "antiferromagnetic"}, "run_times": {"this_property": ["r²SCAN+U single point with electric field gradients (28 atoms, 100 k-points, spin-polarised): 76 s on 16 vCPUs (AMD EPYC)."]}}